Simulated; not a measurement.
{"formula": "TiPt8Cu2", "space_group": "C2/m", "property": "electric field gradients and quadrupole couplings", "method": {"name": "r²SCAN", "program": "dft", "known_error": "These runs use's own PAW data, which differ from the ground state's."}, "notes": ["The gradients are for atoms at rest. Vzz is the tensor's principal value of largest size. A coupling is the size of eQVzz/h, for the isotope's tabulated quadrupole moment Q (Stone, IAEA, INDC(NDS)-0833, 2021). A site's number counts its element's sites in the structure's order.", "Spin–orbit coupling is left out, which can move the gradients at and beside Pt. In our tests it moved some heavy elements' by next to nothing, and Bi's in Bi₂Se₃ by over half."], "caution": "Some of these results are doubtful; see the notes after them.", "values": {"sites": {"Ti": {"Vzz_1e21_V_per_m2": 0.92, "asymmetry": 0.82, "isotope": "49Ti", "quadrupole_coupling_size_MHz": 5.5, "highest_NQR_line_MHz": 1.09}, "Pt1": {"Vzz_1e21_V_per_m2": 3.14, "asymmetry": 0.6, "Vzz_axis": "at 54° to its shortest bond (to Cu)"}, "Pt2": {"Vzz_1e21_V_per_m2": 4.93, "asymmetry": 0.13, "Vzz_axis": "at 40° to its shortest bond (to Ti)"}, "Pt3": {"Vzz_1e21_V_per_m2": -8.71, "asymmetry": 0.26, "Vzz_axis": "at 38° to its shortest bond (to Cu)"}, "Pt4": {"Vzz_1e21_V_per_m2": -5.57, "asymmetry": 0.01, "Vzz_axis": "at 48° to its shortest bond (to Cu)"}, "Cu": {"Vzz_1e21_V_per_m2": -0.82, "asymmetry": 0.96, "isotope": "63Cu", "quadrupole_coupling_size_MHz": 4.36, "highest_NQR_line_MHz": 2.49}}}, "structure": {"cell": {"a": 13.916, "b": 3.91, "c": 6.168, "beta": 106.35}, "sites": [["Ti", "2a", 0, 0, 0], ["Pt", "4i", 0.0952, 0, 0.4476], ["Pt", "4i", 0.1816, 0, 0.9176], ["Pt", "4i", 0.3641, 0, 0.8166], ["Pt", "4i", 0.453, 0, 0.2736], ["Cu", "4i", 0.2741, 0, 0.3674]], "relaxed_in": "r²SCAN", "starting_structure": "a calculated one from the Alexandria database"}, "ground_state": {"method": "r²SCAN", "program": "dft", "energy_above_hull_meV_per_atom": 53, "magnetic_order": "none"}, "notes_on_the_results": {"notes": ["By Löwdin's projections in the DFT code, Pt2's d orbitals hold 8.99 electrons, and dxy + dx²−y² − (dxz + dyz)/2 − dz² is −0.05, with z along the axis of Vzz; Pt3's d orbitals hold 8.99 electrons, and dxy + dx²−y² − (dxz + dyz)/2 − dz² is +0.03, with z along the axis of Vzz; Pt4's d orbitals hold 8.99 electrons, and dxy + dx²−y² − (dxz + dyz)/2 − dz² is +0.01, with z along the axis of Vzz. These counts move charge from anions to cations, so they compare only between sites with like neighbours, and to about 0.03 electron. A positive imbalance makes Vzz more positive, but uneven p orbitals, which aren't counted, often outweigh it.", "The gradient at Pt1, Pt2, Pt3 and Pt4 is what is left of large parts that cancel.", "At Ti and Cu, a coarser mesh of k-points may change the gradient by up to a quarter, or by 0.04 × 10²¹ V/m² where it is small.", "We haven't compared a gradient at Pt1, Pt2, Pt3 and Pt4 with measurement, so the known error doesn't cover it.", "Where the asymmetry is near 1, Vzz's sign and axis say little."]}, "run_times": {"this_property": ["r²SCAN single point with electric field gradients (11 atoms, 1,280 k-points): 54 s on 16 vCPUs (Intel Xeon).", "r²SCAN single point with electric field gradients on a coarser k-mesh as a check (11 atoms, 600 k-points): 66 s on 4 vCPUs (Intel Xeon).", "r²SCAN single point (11 atoms, 600 k-points): 42 s on 16 vCPUs (Intel Xeon).", "Together these used 30 vCPU-minutes."]}}